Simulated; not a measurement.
{"material": "amorphous SiO₂/largely crystalline HfO₂ with an oxide layer of 75% Ba and 25% La", "family": "dipole layers between amorphous silica and largely crystalline hafnia", "design": {"dopant": "Ba", "codopant": "La", "share": 25}, "added_cations_1e14_per_cm2": {"Ba": 5.44, "La": 1.81}, "method": "Learned potentials made this structure. NEP89 quenched the two films, and PET-MAD relaxed them, and then, with every mass set to 25 u, melted the middle of the stack at 5000 K, held it at 3200 K for 4.5 ps, cooled it to 1400 K in 9 ps and then to 100 K, and relaxed it. r²SCAN at 500 eV (PAW, Γ point, dipole correction) then relaxed it for up to 12 steps, towards 0.12 eV/Å. Atoms tagged 0 stayed where the potentials put them, and those tagged 2 moved as one body. The undoped stacks' and crystalline oxides' values were calculated beforehand in the DFT code, with the same PAW files. A threshold shift is the vacuum step of a blank, which is the same stack with a layer of HfO₂, less this stack's.", "check_against_measurements": "This method missed its check: for six elements, differences between mean shifts were 0.32 V off, where 0.25 was allowed and predicting no change gives 0.44. That supports a large change's direction, and not its size. The other quantities are unchecked. No measured shift was compared for Ba.", "limits": "There is no silicon channel, gate metal or fixed charge, and the layer was put at the interface by hand. The potentials have no explicit long-range electrostatics. PET-MAD's energies favour large dipoles more than r²SCAN's do, so it probably exaggerates differences between layers. The slab's free faces can set its gap. The melt's height is fixed by an assumed volume for each oxide, which the added thickness mostly repeats.", "note": "This is one small glass. Its step scatters from glass to glass by 0.6 to 1.2 V, depending on the layer, so only the mean of many is a prediction. A state's shares are as the DFT code divides it among the atoms, and another division would give other shares.", "zero_of_the_shifts": "The blank only adds HfO₂ to HfO₂, which should shift nothing, yet its vacuum step lies 0.26 ± 0.05 V from that of the stack with no layer, for an unknown cause. So the zero of these shifts is unsure by about that much, and those from the blank were mostly more negative than the measured ones.", "threshold_shift_of_all_cells_V": {"mean": -1.266, "standard_error": 0.076, "cells": 128, "mean_from_the_stack_with_no_layer": -1.001}, "r2SCAN": {"vacuum_step_hafnia_less_silica_eV": -0.522, "slab_gap_eV": 4.132, "highest_filled_state_shares": {"O": 0.91, "Si": 0.0, "Hf": 0.03, "Ba": 0.04, "La": 0.02}, "lowest_empty_state_shares": {"O": 0.45, "Si": 0.0, "Hf": 0.35, "Ba": 0.01, "La": 0.18}, "threshold_shift_V": -0.454, "largest_force_left_eV_per_angstrom": 0.101, "dopants": {"Ba": {"effective_coordination_number": 4.93, "oxygen_bond_angstrom": 2.683, "share_of_its_oxygens_on_Si": 0.48, "share_of_its_oxygens_on_Hf": 0.52}, "La": {"effective_coordination_number": 5.71, "oxygen_bond_angstrom": 2.45, "share_of_its_oxygens_on_Si": 0.15, "share_of_its_oxygens_on_Hf": 0.85}}, "Si_O_Si_bridges": 46, "oxygens_on_one_Si": 5, "O_O_bonds": 0}, "structure_from_the_learned_potentials": {"cell_angstrom": [10.5, 10.5, 30.0], "elements": "O O O O O O Si O Si Si Si O O O O O Si Si Si O O O O O O Si Si Si O O O Si O O O O Si O O O O Si O O O O Si Si O O Si Si O O Si O O O O O Si Si Si Si O O O Si O O O Si O O Hf O O Hf O Hf O O O Hf O Hf O O O O Hf O Hf Hf Hf Hf O O O O O O Hf O O O Hf O Hf O O O O Hf O O Hf Hf O O O Hf O O Hf O Hf O O O Hf Hf O O O Hf Hf O O O O Hf O O O O O O O O Ba Ba Ba La O Ba La O O Ba Ba", "tags": "10111001101101000101001001100010000101111001000010001111001111100101010121112212222122111221211121121122211112112222121221122112211122122111222111111111111111111", "positions_angstrom": [[7.846, 2.652, 9.898], [5.072, 6.774, 6.612], [5.024, 6.628, 10.213], [7.866, 4.352, 11.674], [1.222, 8.221, 12.095], [7.881, 7.636, 6.274], [1.552, 8.604, 6.617], [7.27, 10.313, 12.798], [4.539, 5.157, 9.748], [4.148, 9.952, 6.449], [8.461, 0.2, 11.757], [3.478, 4.53, 10.854], [2.979, 3.093, 6.519], [3.535, 2.378, 12.36], [3.766, 5.393, 8.341], [9.77, 1.144, 8.706], [4.413, 2.364, 6.75], [5.958, 9.361, 12.584], [8.202, 1.289, 9.11], [5.617, 4.045, 12.263], [1.189, 4.68, 8.101], [5.832, 3.13, 6.442], [1.241, 0.388, 12.61], [2.469, 7.542, 7.481], [9.342, 5.638, 5.553], [0.748, 6.76, 11.647], [4.51, 1.212, 11.703], [9.357, 4.074, 6.0], [6.7, 7.83, 8.466], [0.802, 9.751, 7.48], [1.059, 6.575, 10.053], [0.252, 5.694, 8.962], [4.373, 0.968, 5.902], [9.897, 6.681, 7.961], [2.63, 5.498, 6.018], [7.672, 6.674, 10.469], [3.447, 0.871, 8.903], [9.168, 1.581, 12.114], [0.746, 9.995, 10.134], [5.839, 4.198, 9.711], [9.686, 6.356, 11.995], [7.42, 2.819, 6.722], [1.883, 1.278, 8.72], [5.89, 1.884, 11.206], [0.444, 3.66, 5.912], [4.423, 2.023, 8.339], [1.805, 4.212, 6.644], [0.62, 0.262, 8.72], [6.092, 8.731, 11.067], [3.784, 10.035, 8.042], [9.432, 7.019, 6.421], [6.34, 7.835, 6.888], [4.721, 10.447, 12.668], [9.698, 4.858, 9.884], [6.368, 7.521, 10.036], [1.561, 5.648, 12.462], [8.34, 2.939, 5.314], [7.462, 1.465, 7.655], [0.966, 4.158, 14.552], [3.661, 0.637, 10.455], [4.026, 3.938, 12.298], [8.679, 5.545, 10.988], [1.976, 5.289, 14.006], [3.541, 6.37, 7.067], [8.438, 3.956, 7.398], [7.956, 0.08, 10.162], [2.795, 9.296, 5.744], [6.672, 3.355, 10.896], [5.598, 9.187, 6.324], [9.519, 9.476, 11.997], [0.24, 7.899, 5.878], [0.615, 9.708, 11.762], [7.782, 3.071, 22.668], [7.841, 6.903, 15.92], [7.781, 6.92, 20.531], [8.444, 1.271, 15.993], [7.781, 10.072, 22.668], [3.943, 1.317, 23.165], [1.274, 9.778, 18.771], [1.278, 6.566, 24.26], [7.825, 1.319, 24.625], [10.31, 6.568, 22.866], [10.309, 3.068, 22.868], [4.929, 1.138, 18.994], [2.572, 4.817, 24.636], [1.278, 3.066, 24.261], [3.807, 4.705, 21.07], [9.235, 2.615, 18.533], [3.793, 1.215, 21.008], [7.825, 4.819, 24.623], [6.532, 3.066, 24.255], [9.141, 10.123, 18.834], [9.195, 4.817, 23.152], [10.169, 4.309, 19.359], [2.515, 2.925, 20.509], [2.426, 9.886, 20.471], [0.132, 1.317, 24.681], [8.724, 4.971, 20.824], [0.351, 5.414, 17.96], [5.386, 1.316, 24.686], [1.055, 1.011, 16.801], [3.698, 8.217, 21.052], [1.278, 10.066, 24.261], [0.131, 4.818, 24.682], [2.532, 6.57, 22.679], [0.056, 8.109, 16.99], [6.808, 5.894, 17.387], [1.195, 4.758, 20.655], [0.295, 1.149, 18.57], [10.308, 10.066, 22.869], [6.088, 6.177, 19.726], [6.518, 1.266, 20.132], [5.056, 10.067, 22.873], [6.532, 6.566, 24.254], [2.573, 1.32, 24.637], [5.385, 8.316, 24.686], [10.205, 8.369, 18.916], [9.195, 1.317, 23.153], [3.955, 9.84, 18.955], [2.53, 3.071, 22.678], [7.783, 6.571, 22.668], [2.418, 6.396, 20.602], [5.971, 1.383, 17.35], [2.573, 8.319, 24.634], [3.944, 8.316, 23.163], [3.349, 6.664, 18.864], [4.971, 7.906, 19.275], [5.385, 4.816, 24.686], [7.824, 8.318, 24.622], [5.82, 7.826, 17.532], [7.961, 10.345, 20.538], [7.696, 2.621, 17.185], [0.131, 8.316, 24.683], [5.056, 3.067, 22.873], [6.842, 4.039, 18.505], [6.532, 10.066, 24.255], [9.196, 8.317, 23.152], [9.121, 1.264, 21.117], [8.679, 6.895, 18.767], [9.067, 8.462, 20.982], [5.057, 6.566, 22.871], [3.943, 4.816, 23.164], [2.53, 10.073, 22.678], [1.368, 1.138, 20.435], [3.507, 4.688, 13.65], [1.153, 7.944, 20.373], [5.85, 8.336, 13.779], [5.346, 5.273, 16.335], [8.168, 4.342, 16.283], [1.233, 3.016, 18.88], [0.744, 2.615, 11.172], [7.188, 9.482, 15.942], [3.035, 4.602, 17.146], [9.982, 6.045, 15.97], [6.576, 8.69, 20.288], [2.222, 9.149, 16.392], [6.363, 3.767, 20.607], [3.961, 2.87, 19.039], [1.975, 6.478, 15.08], [10.411, 1.752, 14.613], [6.28, 5.861, 14.04]]}, "structure_after_r2SCAN": {"cell_angstrom": [10.5, 10.5, 30.0], "elements": "O O O O O O Si O Si Si Si O O O O O Si Si Si O O O O O O Si Si Si O O O Si O O O O Si O O O O Si O O O O Si Si O O Si Si O O Si O O O O O Si Si Si Si O O O Si O O O Si O O Hf O O Hf O Hf O O O Hf O Hf O O O O Hf O Hf Hf Hf Hf O O O O O O Hf O O O Hf O Hf O O O O Hf O O Hf Hf O O O Hf O O Hf O Hf O O O Hf Hf O O O Hf Hf O O O O Hf O O O O O O O O Ba Ba Ba La O Ba La O O Ba Ba", "tags": "10111001101101000101001001100010000101111001000010001111001111100101010121112212222122111221211121121122211112112222121221122112211122122111222111111111111111111", "positions_angstrom": [[7.886, 2.653, 9.889], [5.072, 6.774, 6.612], [5.067, 6.586, 10.215], [7.907, 4.326, 11.659], [1.275, 8.184, 12.079], [7.881, 7.636, 6.274], [1.552, 8.604, 6.617], [7.339, 10.295, 12.78], [4.583, 5.124, 9.717], [4.148, 9.952, 6.449], [8.514, 0.166, 11.736], [3.538, 4.438, 10.799], [2.979, 3.093, 6.519], [3.608, 2.287, 12.344], [3.766, 5.393, 8.341], [9.77, 1.144, 8.706], [4.413, 2.364, 6.75], [6.051, 9.321, 12.622], [8.202, 1.289, 9.11], [5.686, 3.963, 12.183], [1.189, 4.68, 8.101], [5.832, 3.13, 6.442], [1.333, 0.345, 12.503], [2.469, 7.542, 7.481], [9.342, 5.638, 5.553], [0.802, 6.721, 11.637], [4.57, 1.126, 11.665], [9.357, 4.074, 6.0], [6.7, 7.83, 8.466], [0.802, 9.751, 7.48], [1.086, 6.557, 10.038], [0.252, 5.694, 8.962], [4.373, 0.968, 5.902], [9.897, 6.681, 7.961], [2.63, 5.498, 6.018], [7.718, 6.65, 10.445], [3.447, 0.871, 8.903], [9.242, 1.535, 12.085], [0.764, 9.909, 10.073], [5.891, 4.176, 9.649], [9.744, 6.313, 11.981], [7.42, 2.819, 6.722], [1.883, 1.278, 8.72], [5.92, 1.824, 11.121], [0.444, 3.66, 5.912], [4.423, 2.023, 8.339], [1.805, 4.212, 6.644], [0.62, 0.262, 8.72], [6.156, 8.677, 11.101], [3.784, 10.035, 8.042], [9.432, 7.019, 6.421], [6.34, 7.835, 6.888], [4.791, 10.378, 12.644], [9.71, 4.84, 9.863], [6.404, 7.495, 10.042], [1.644, 5.609, 12.421], [8.34, 2.939, 5.314], [7.462, 1.465, 7.655], [1.107, 3.861, 14.284], [3.688, 0.571, 10.435], [4.103, 3.829, 12.22], [8.713, 5.523, 10.983], [2.08, 5.093, 13.911], [3.541, 6.37, 7.067], [8.438, 3.956, 7.398], [7.975, 0.066, 10.149], [2.795, 9.296, 5.744], [6.7, 3.327, 10.867], [5.598, 9.187, 6.324], [9.576, 9.437, 11.958], [0.24, 7.899, 5.878], [0.669, 9.662, 11.696], [8.082, 2.264, 22.519], [8.035, 6.178, 15.746], [8.076, 6.132, 20.38], [8.735, 0.65, 15.871], [8.082, 9.266, 22.52], [4.244, 0.511, 23.017], [1.49, 9.047, 18.718], [1.578, 5.76, 24.112], [8.126, 0.513, 24.477], [10.61, 5.762, 22.718], [10.609, 2.262, 22.72], [5.197, 0.345, 18.865], [2.873, 4.011, 24.488], [1.579, 2.26, 24.112], [4.127, 3.898, 20.916], [9.456, 1.91, 18.514], [4.088, 0.402, 20.861], [8.126, 4.012, 24.475], [6.833, 2.259, 24.106], [9.334, 9.372, 18.689], [9.496, 4.011, 23.004], [10.49, 3.635, 19.212], [2.786, 2.157, 20.368], [2.73, 9.131, 20.353], [0.432, 0.51, 24.532], [9.012, 4.203, 20.661], [0.782, 4.789, 17.893], [5.686, 0.509, 24.538], [1.243, 0.329, 16.772], [3.988, 7.428, 20.902], [1.579, 9.259, 24.112], [0.432, 4.012, 24.534], [2.832, 5.764, 22.531], [0.175, 7.54, 16.876], [7.046, 5.108, 17.236], [1.488, 3.989, 20.557], [0.498, 0.413, 18.56], [10.608, 9.26, 22.721], [6.403, 5.404, 19.541], [6.782, 0.515, 20.024], [5.357, 9.26, 22.725], [6.832, 5.759, 24.106], [2.873, 0.514, 24.489], [5.685, 7.509, 24.537], [10.454, 7.634, 18.827], [9.496, 0.511, 23.005], [4.215, 9.055, 18.802], [2.831, 2.265, 22.529], [8.083, 5.764, 22.519], [2.712, 5.625, 20.456], [6.309, 0.518, 17.269], [2.874, 7.513, 24.486], [4.245, 7.51, 23.015], [3.683, 5.851, 18.73], [5.264, 7.13, 19.13], [5.686, 4.01, 24.537], [8.125, 7.512, 24.474], [6.088, 7.078, 17.386], [8.198, 9.578, 20.41], [7.972, 1.894, 17.151], [0.431, 7.509, 24.534], [5.357, 2.26, 22.725], [6.83, 3.205, 18.3], [6.833, 9.259, 24.107], [9.496, 7.51, 23.004], [9.453, 0.424, 20.957], [8.973, 6.088, 18.602], [9.357, 7.672, 20.817], [5.357, 5.759, 22.723], [4.244, 4.01, 23.016], [2.831, 9.266, 22.53], [1.667, 0.392, 20.338], [3.62, 4.592, 13.563], [1.441, 7.13, 20.214], [5.968, 8.299, 13.826], [5.598, 4.597, 16.112], [8.551, 3.68, 16.428], [1.463, 2.277, 18.775], [0.742, 2.675, 11.277], [7.619, 8.852, 16.05], [3.361, 3.874, 17.037], [10.192, 5.46, 15.96], [6.861, 7.901, 20.156], [2.452, 8.534, 16.348], [6.61, 3.0, 20.471], [4.179, 2.038, 18.861], [2.082, 6.168, 15.079], [10.696, 1.369, 14.65], [6.262, 5.784, 13.964]]}, "run_times": ["melt and quench of 2 cells with the learned potential PET-MAD, 64 runs (161 atoms): 2,527 to 5,559 s each on 4 vCPUs (AMD EPYC, Intel Xeon).", "r²SCAN relaxation, 128 runs (161 atoms): 138 to 1,475 s each on 16 vCPUs (AMD EPYC, Intel Xeon).", "HSE06 single point, 4 runs (161 atoms): 414 to 770 s each on 16 vCPUs (AMD EPYC, Intel Xeon)."]}